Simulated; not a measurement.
{"formula": "UAsTe", "space_group": "P4/nmm", "property": "Bader charges", "method": {"name": "r²SCAN+rVV10, with Bader's analysis of the density", "program": "our DFT code", "known_error": "In our tests on over 100 crystals, our DFT code's and VASP's mean charges of an element differed by 0.01 e in the median, and by about 0.3 e at most, in perchlorates, where our DFT code's match a calculation with all the electrons."}, "notes": ["A Bader charge is not an oxidation state: in a salt it's usually smaller, and in an alloy it also counts how the atoms share the space.", "Our own script averages the atoms' charges, and gives any maximum of the density on a bond between two like atoms of a non-metal or metalloid to those atoms.", "Electrons between the atoms, as in an electride, count as an atom's unless the density has a maximum there.", "The values leave out spin–orbit coupling.", "The remaining notes are on the crystal's structure and ground state.", "A real form can lie above another if it is made at high pressure or temperature. DFT can also misrank two forms, as r²SCAN puts rutile above anatase, and hcp Co above bcc.", "A partly filled 5f shell has several states in r²SCAN, and a calculation can end in one that is up to 0.1 eV per atom above the lowest, with another gap and another ranking of the magnetic orders. In our tests, r²SCAN's volumes for metals with moments on uranium ran from 4% too small to 7% too large.", "DFT can miss strong correlation in the 5f bands of uranium, so the real states at the Fermi level may be quite different.", "r²SCAN+rVV10 can give a metal moments that are too large, or that the real one lacks, and can choose the wrong order."], "caution": "The crystal's structure or ground state is in some doubt; see the notes after the results.", "structure": {"origin_choice": 2, "cell": {"a": 4.129, "c": 9.07}, "sites": [["U", "2c", 0.25, 0.25, 0.2474], ["As", "2a", 0.75, 0.25, 0], ["Te", "2c", 0.25, 0.25, 0.6263]], "relaxed_in": "r²SCAN+rVV10", "starting_structure": "a measured one from the Crystallography Open Database"}, "values": {"mean_charges_e": {"U": 1.65, "As": -0.68, "Te": -0.97}, "mean_basin_volumes_Å3": {"U": 21.2, "As": 23.3, "Te": 32.9}}, "ground_state": {"method": "r²SCAN+rVV10", "program": "our DFT code", "energy_above_hull_meV_per_atom": 9, "magnetic_order": "ferromagnetic", "kind_of_order_is_decided_in_this_method": false}, "notes_on_the_results": {"notes": ["The remaining notes are on the crystal's structure and ground state.", "The crystal lies 9 meV per atom above another structure of this formula, a measured one (COD 9008359) in space group I4/mmm.", "The ground state's moments on uranium are the spins alone, without the orbital moments that spin–orbit coupling brings. The real moments on uranium, and their order, may be quite different, and in many such metals they vanish.", "The magnetic order is undecided, since the lowest states are too close to rank with confidence."]}, "run_times": {"this_property": ["Our DFT code, r²SCAN+rVV10 single point with Bader charges (6 atoms, 576 k-points, spin-polarised): 73 s on 4 vCPUs (AMD EPYC)."]}}